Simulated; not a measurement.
{"formula": "GaAlF4", "space_group": "C2/m", "property": "effective masses", "method": {"name": "r²SCAN+rVV10 without spin–orbit coupling or phonons, as the bare bands' conductivity masses, averaged over each edge's carriers at 300 K", "program": "The DFT code and BoltzTraP2 26.3.1", "known_error": "We have no test on bands as narrow as its holes', whose masses depend strongly on the functional, and whose real carriers often hop as small polarons, while in our tests the electrons' masses of 12 semiconductors were 8% off HSE06's."}, "notes": ["The layers lie in the ab plane.", "A carrier's mass is the harmonic mean over directions.", "The distance to the next band is the least at one k-point, among the states within 0.1 eV of the edge.", "Values are capped at 50 mₑ. A heavier mass is only rough, and the interpolation's noise can make it far too light.", "Coordinates of k are in the reciprocal axes of the conventional cell.", "The remaining notes are on the crystal's structure and ground state.", "The gap of a halide in r²SCAN+rVV10 is typically 25 to 35% too narrow, by our tests."], "caution": "The crystal's structure or ground state is in some doubt; see the notes after the results.", "values": {"electron_mass_mₑ": 0.75, "electron_masses_by_direction_mₑ": {"along b": 0.35, "at 9° from a": 1.1, "at 9° from the normal to the ab plane": 3.8}, "electron_mass_within_layers_mₑ": 0.54, "electron_density_of_states_mass_mₑ": 1.1, "effective_density_of_conduction_states_at_300_K_per_cm3": 2.8e+19, "conduction_bottom_at": "zone-boundary point k = (0, 1, 0)", "distance_to_the_next_conduction_band_eV": 0.2, "hole_mass_mₑ": 4.6, "hole_masses_by_direction_mₑ": {"at 2° from a": 2.5, "along b": 4.3, "at 2° from the normal to the ab plane": "over 50"}, "hole_mass_within_layers_mₑ": 3.1, "hole_density_of_states_mass_mₑ": 6.9, "effective_density_of_valence_states_at_300_K_per_cm3": 4.5e+20, "valence_top_at": "Γ", "distance_to_the_next_valence_band_eV": 1.01}, "structure": {"cell": {"a": 7.101, "b": 6.999, "c": 6.988, "beta": 115.87}, "sites": [["Ga", "4i", 0.2404, 0, 0.4446], ["Al", "4e", 0.25, 0.25, 0], ["F", "4g", 0, 0.2977, 0], ["F", "4i", 0.1719, 0, 0.9305], ["F", "8j", 0.1432, 0.3085, 0.725]], "relaxed_in": "r²SCAN+rVV10", "starting_structure": "a calculated one from the Alexandria database"}, "ground_state": {"method": "r²SCAN+rVV10", "program": "dft", "energy_above_hull_meV_per_atom": 136, "magnetic_order": "none"}, "notes_on_the_results": {"notes": ["Holes, whose edge lies at Γ: 2.46 mₑ at 2° from a, 4.32 along b and 100 at 2° from the normal to the ab plane, with a harmonic mean of 4.63. Within the layers the mass runs from 2.46 mₑ along a to 4.32 along b, with a harmonic mean of 3.13. Their density-of-states mass, with all bands and valleys, is 6.88 mₑ. At the edge's own wavevector, the next band lies 1.91 eV lower. Among the states within 0.1 eV of the edge, that vertical distance falls to about 1.01 eV.", "The remaining notes are on the crystal's structure and ground state.", "Another structure of this formula, one built by analogy with a form of TlAlF₄, in space group C2/c, lies 11 meV per atom below the crystal."]}, "run_times": {"this_property": ["r²SCAN+rVV10 single point with band energies, 5 runs (12 atoms, 75 k-points): from 6 s (bands at 258 k-points) to 8 s (bands at 320 k-points) on 16 vCPUs (AMD EPYC), summing to 37 s.", "BoltzTraP2, band interpolation and Boltzmann transport (12 atoms, 4 bands, 621 irreducible k-points): 10 s on 4 vCPUs (AMD EPYC).", "Together these used 11 vCPU-minutes."]}}